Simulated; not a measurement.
{"formula": "Zr3NiO", "space_group": "Cmcm", "property": "lattice thermal conductivity", "of": {"temperature_K": 600}, "method": {"name": "the phonons' Boltzmann equation with three-phonon, four-phonon and isotope scattering but none by electrons, and wave-like tunnelling between branches, on forces from r²SCAN", "program": "The DFT code, phono3py 4.13 and FourPhonon 1.3, with our own scripts for the force constants", "known_error": "In our test on six metals, against the lattice's part in published calculations that have the electrons' scattering, three came within 15% and three were about 2 to 4 times too high, and four carbides and nitrides that we checked for their high values were 4 to 9 times too high."}, "notes": ["The crystal is taken as perfectly ordered, and any mixing of its elements on one kind of site, as in a solid solution, would usually lower the conductivity, and greatly if their masses differ widely.", "The conductivity is a mean over directions, for the perfect lattice as it is at 0 K, whether or not that survives to this temperature.", "The force constants were fitted to the forces in 128 randomly displaced supercells, without the long-range forces of Born charges, which need a gap.", "In r²SCAN the crystal has no gap, or one of under 0.1 eV. Heat that electrons carry, which is most of a good metal's, is left out, and so is their scattering of phonons. In our test, InAs, InSb and black phosphorus, whose calculated gaps are under 0.1 eV, came within 13% of their measured conductivities. Cu, TiC and θ-TaN came within 15% of the lattice's part in published calculations that have that scattering, but W was 4 times as high. Al was about 2 to 3.5 times as high as published even without it. TiN, HfN, TaC and NbC, which were checked for their high values, were 4 to 9 times as high as published lattice parts.", "The strongest bonds set the cubic forces' share, which says little of a loosely held atom.", "The carriers' medians are weighted by the heat that each mode carries, and that of the free path needn't be the product of the other two. These medians follow whichever modes still carry the heat, so more scattering can raise them.", "Branches are counted from the lowest at each wavevector.", "The phonons' mesh has 1,050 wavevectors, and a listed mode's share of the heat is that of all its equivalent wavevectors together. The modes nearest Γ also stand for the longer waves that the mesh misses, so their shares, and those of the lowest frequencies, depend on the mesh.", "Tunnelling between branches is in the conductivity, and is left out of the shares of the heat and of the medians.", "The grains' walls are taken to scatter every phonon. The values by axis within one grain have the bulk crystal's tunnelling.", "An element's sites are numbered in the order in which the structure lists them.", "The heat capacity and the diffusivity too are the vibrations' alone.", "The supercells' electrons are smeared by 0.2 eV, which weakens any anomaly that comes from the Fermi surface.", "Wavevectors q are in the reciprocal axes of the conventional cell."], "values": {"conductivity_W_per_m_K": 3.7, "conductivity_by_axis_W_per_m_K": {"a": 4.3, "b": 2.9, "c": 3.7}, "isotopically_pure_conductivity_W_per_m_K": 3.7, "conductivity_in_100_nm_grains_W_per_m_K": 2.8, "conductivity_by_axis_within_one_100_nm_grain_W_per_m_K": {"a": 3.5, "b": 2.2, "c": 2.8}, "frequency_below_which_heat_is_carried_in_100_nm_grains_cm-1": {"50%": 81, "90%": 155}, "percent_of_heat_by_the_lowest_three_branches_in_100_nm_grains": 60, "lattice_thermal_diffusivity_mm2_per_s": 1.4, "isochoric_heat_capacity_MJ_per_m3_K": 2.52, "heat_carriers": {"median_free_path_nm": 18, "median_speed_km_per_s": 2.9, "median_lifetime_ps": 5.4, "percent_of_heat_capacity_that_carries_half_the_heat": 1.1}, "frequency_below_which_heat_is_carried_cm-1": {"50%": 68, "90%": 147}, "percent_of_heat_by_frequency_cm-1": {"0 to 40": 21, "40 to 60": 21, "60 to 80": 17, "80 to 100": 12, "100 to 120": 10, "120 to 140": 7, "140 to 160": 6, "160 to 180": 4, "over 180": 3}, "percent_of_heat_by_branch": {"1": 21, "2": 21, "3": 27, "4": 6, "5": 7, "6": 2, "7 to 30": 16}, "modes_that_carry_the_most_heat": [{"branch": 3, "at": "q = (1/15, 0, 0)", "equivalent_wavevectors": 2, "frequency_cm-1": 41, "speed_km_per_s": 6.0, "lifetime_ps": 27, "percent_of_heat": 2.9}, {"branch": 3, "at": "q = (0, 1/5, 0)", "equivalent_wavevectors": 2, "frequency_cm-1": 36, "speed_km_per_s": 5.8, "lifetime_ps": 30, "percent_of_heat": 2.8}, {"branch": 3, "at": "q = (0, 1/5, 1/7)", "equivalent_wavevectors": 4, "frequency_cm-1": 46, "speed_km_per_s": 5.4, "lifetime_ps": 19, "percent_of_heat": 2.4}, {"branch": 3, "at": "q = (1/15, 0, 1/7)", "equivalent_wavevectors": 4, "frequency_cm-1": 52, "speed_km_per_s": 5.9, "lifetime_ps": 15, "percent_of_heat": 2.4}, {"branch": 3, "at": "q = (0, 0, 1/7)", "equivalent_wavevectors": 2, "frequency_cm-1": 33, "speed_km_per_s": 6.1, "lifetime_ps": 28, "percent_of_heat": 2.4}, {"branch": 3, "at": "q = (1/15, 1/5, 1/7)", "equivalent_wavevectors": 8, "frequency_cm-1": 62, "speed_km_per_s": 5.5, "lifetime_ps": 9.0, "percent_of_heat": 2.3}, {"branch": 1, "at": "q = (1/15, 1/5, 1/7)", "equivalent_wavevectors": 8, "frequency_cm-1": 33, "speed_km_per_s": 3.0, "lifetime_ps": 20, "percent_of_heat": 1.6}, {"branch": 3, "at": "q = (1/15, 1/5, 0)", "equivalent_wavevectors": 4, "frequency_cm-1": 54, "speed_km_per_s": 5.7, "lifetime_ps": 9.1, "percent_of_heat": 1.4}], "heat_capacity_weighted_anharmonic_linewidth_percent_of_frequency": 3.8, "that_linewidth_without_four_phonon_scattering_percent": 2.1, "cubic_forces_at_classical_thermal_displacements_percent_of_harmonic": 22, "four_phonon_percent_of_heat_carrying_phonons_scattering": 8, "tunnelling_percent_of_conductivity": 7}, "structure": {"cell": {"a": 3.334, "b": 10.944, "c": 8.79}, "sites": [["Zr", "4c", 0, 0.0658, 0.25], ["Zr", "8f", 0, 0.3649, 0.0595], ["Ni", "4c", 0, 0.7558, 0.25], ["O", "4a", 0, 0, 0]], "relaxed_in": "r²SCAN", "starting_structure": "a calculated one from the Materials Project"}, "ground_state": {"method": "r²SCAN", "program": "dft", "energy_above_hull_meV_per_atom": 0, "magnetic_order": "none"}, "notes_on_the_results": {"notes": ["The conductivity would be 10% higher without four-phonon scattering, and unchanged in the relaxation-time approximation.", "Our own correction for the longest sound waves, which phono3py's mesh samples poorly, gives 11% of the conductivity.", "Tunnelling isn't calculated again for the mean values without four-phonon scattering, with one isotope of each element and in grains, but is held at 0.27 W/(m K).", "By the fitted force constants, the lowest optical mode at Γ is 88 cm⁻¹, moving the atoms mostly along b, with 86% of its kinetic energy on Zr (81% on Zr2); and the lowest mode of the waves that double the cell, at q = (1/2, 1/2, 0), is 38 cm⁻¹, with 60% of its kinetic energy on Ni and 40% on Zr (23% on Zr2 and 17% on Zr1). Under 40 cm⁻¹ the fit can be off by tens of cm⁻¹, and can hide a weak instability. But a separate calculation by frozen waves gave 28 cm⁻¹ for the lowest mode of the waves that double the cell. So at least one of the two calculations is off there, and the conductivity may be too.", "A separate calculation of its harmonic spectrum, by frozen waves, found no imaginary mode at its own wavevectors."]}, "run_times": {"this_property": ["Drawing of randomly displaced supercells: 2 s on 4 vCPUs (Intel Xeon).", "r²SCAN single point, 132 runs: from 19 s (30 atoms, 45 k-points) to 85 s (50 atoms, 60 k-points) on 16 vCPUs, summing to 85 min.", "phono3py and FourPhonon, phonon Boltzmann transport with three-phonon scattering and randomly sampled four-phonon processes, after a fit of force constants to given forces (10 atoms, 1,050 three-phonon q-points): 3.1 min on 16 vCPUs (Intel Xeon).", "Together these used 23 vCPU-hours."]}}